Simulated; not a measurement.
{"formula": "PdAu3", "space_group": "Pm-3m", "property": "relaxed structure and ground state", "method": {"name": "OFR2", "program": "VASP 6.6.1", "in_general": "The crystal is relaxed with density functional theory in VASP, a plane-wave PAW code, using OFR2, a meta-GGA functional that takes the density's Laplacian in place of the orbitals' kinetic energy, with spin. DFT starts from a learned potential's guess (PET-MAD or PET-OMat) where that lies near the starting structure, and from the starting structure too where the guess goes far. A few collinear magnetic orders are tried wherever a moment survives, and the relaxation keeps the starting symmetry unless such an order lowers it. All this is at 0 K, for perfectly ordered crystals, without zero-point energy, spin–orbit coupling, a Hubbard U or long-range dispersion forces. VASP gives the energies, forces and stresses, and our own optimiser moves the atoms and the cell, with the stress corrected for the finite cutoff. In our tests 14 of 17 magnets with up to four atoms gave a result, for 4 to 38 core-hours each, and most larger ones hadn't after three hours on 16 CPUs. Its stress missed its energy's slope by enough to move the volumes of elemental H, Mn and Fe by 4 to 5%, and its forces on Zr were noisy by up to 0.08 eV/Å. Two elements that it doesn't take here converged in it to energies that seem too low by over 0.1 eV per atom, and a compound could do the same.", "caveats": ["In our tests this functional took one or more elements, which it isn't run on, to energies that seem too low by over 0.1 eV per atom. A compound could do the same.", "It usually exists as a random alloy. This is an ordered model of it, of the Cu₃Au type."]}, "structure": {"cell": {"a": 4.04}, "sites": [["Pd", "1a", 0, 0, 0], ["Au", "3c", 0, 0.5, 0.5]], "relaxed_in": "OFR2", "starting_structure": "a calculated one from the Materials Project", "before_relaxation": {"space_group": "Pm-3m", "cell": {"a": 4.071}, "sites": [["Pd", "1a", 0, 0, 0], ["Au", "3c", 0, 0.5, 0.5]]}}, "values": {"volume_Å3_per_atom": 16.48, "density_g_per_cm3": 17.56, "formation_energy_eV_per_atom": -0.076, "band_gap_eV": 0.0, "magnetic_order": "none"}, "notes_on_the_results": {"notes": ["Relaxed PdAu₃: space group Pm-3m, 4 atoms in the primitive cell, 16.48 Å³ per atom, 17.56 g/cm³", "Neighbours: Pd has 12 Au at 2.86 Å [cuboctahedron]. Au has 4 Pd at 2.86 Å and 8 Au at 2.86 Å [cuboctahedron].", "Formation energy: −0.076 eV per atom, from fcc Pd (space group Fm-3m, ferromagnetic in OFR2, unlike the real metal) and fcc Au (space group Fm-3m).", "Magnetism: no moments. No lower state came from starting with parallel spins.", "Band gap (OFR2): none, so it is a metal. The density of states at the Fermi level, averaged over about 0.1 eV, is 0.33 per eV per atom."]}, "run_times": {"this_calculation": ["The learned potential PET-MAD, first guess at the structure, which DFT may not use (4 atoms): 17 s on 4 vCPUs (AMD EPYC).", "VASP, OFR2 single point, 3 runs (4 atoms, light settings): from 41 s (5×5×5 k-mesh, spin-polarised) to 69 s (500 k-points) on 4 vCPUs, summing to 2.6 min.", "The learned potential PET-OMat, finite-difference Hessian to precondition DFT's relaxation, 2 runs (4 atoms): 10 to 11 s each on 4 vCPUs (AMD EPYC).", "VASP, OFR2 relaxation (4 atoms, 250 k-points, 4 steps): 2.4 min on 4 vCPUs (AMD EPYC).", "VASP, OFR2 relaxation (4 atoms, 13×13×13 k-mesh, 3 steps): 2.0 min on 16 vCPUs (AMD EPYC).", "VASP, OFR2 single point with band energies (4 atoms, 686 k-points, bands at 78 k-points): 2.8 min on 4 vCPUs (AMD EPYC).", "Together these used 66 vCPU-minutes."]}}